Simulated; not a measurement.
{"formula": "Co2FeGa", "space_group": "Fm-3m", "property": "surface energy and work function", "of": {"face": "(1 1 0)", "termination": "Co2FeGa, with Co2FeGa at 2.01 Å beneath it as cut"}, "method": {"name": "r²SCAN on a slab", "program": "dft", "known_error": "In our r²SCAN tests on four faces of Fe and Ni, work functions were 0.25 to 1.0 eV too low, and Fe's mean surface energy matched measurement; other magnets' are untested."}, "notes": ["The slab was started in the crystal's magnetic order, and no other was tried at the face.", "The surface stress is rough: in our test on one face of a metal, it went from 0.8 to 1.9 N/m with the mesh and the thickness.", "The moments are sizes, for each element's outermost atoms, however deep those lie. Each is within a sphere whose radius is about 0.4 of its atom's shortest bond, so a change in that bond at the face changes the value by that alone.", "The cut breaks 17.6 Co–Co (2.84 Å), 17.6 Co–Fe (2.46 Å), 17.6 Co–Ga (2.46 Å) and 17.6 Fe–Ga (2.84 Å) bonds per nm², for the two new faces together.", "The slab is bare and stoichiometric. A learned potential (PET-OMat) chose its cut and starting positions, from which r²SCAN relaxed it. A reconstruction may have been missed, and no other thickness was tried.", "The remaining notes are on the crystal's structure and ground state.", "r²SCAN can give a metal moments that are too large, or that the real one lacks, and can choose the wrong order."], "values": {"surface_energy_J_per_m2": 2.23, "work_function_eV": 4.69, "tensile_surface_stress_averaged_over_directions_N_per_m": 1.9, "outer_atoms_move_out_from_slab_middle_A": {"Fe": -0.09, "Co": 0.0, "Ga": 0.1}, "moment_within_spheres_of_topmost_atoms_μB": {"Fe": 3.04, "Co": 1.65}, "their_moment_within_spheres_in_the_crystal_μB": {"Fe": 2.95, "Co": 1.32}}, "structure": {"cell": {"a": 5.671}, "sites": [["Co", "8c", 0.25, 0.25, 0.25], ["Fe", "4a", 0, 0, 0], ["Ga", "4b", 0.5, 0.5, 0.5]], "relaxed_in": "r²SCAN", "starting_structure": "a measured one from the Crystallography Open Database", "slab": {"atoms": 24, "thickness_A": 12.0, "surface_cell": {"a": 4.01, "b": 5.67, "gamma": 90.0}}}, "ground_state": {"method": "r²SCAN", "program": "dft", "energy_above_hull_meV_per_atom": 0, "magnetic_order": "ferromagnetic"}, "run_times": {"this_property": ["The learned potential PET-OMat, first guess at the structure, which DFT may not use (4 atoms): 11 s on 4 vCPUs (AMD EPYC).", "The learned potential PET-OMat, screening and relaxations of candidate slabs, 3 runs (at most 96 atoms): from 21 s (1 face) to 45 s (7 faces) on 16 vCPUs, summing to 97 s.", "r²SCAN relaxation in a fixed cell, 6 runs (spin-polarised, cell with vacuum): from 3.1 min (16 atoms, 81 k-points, 4 steps) to 23 min (32 atoms, 54 k-points, 6 steps) on 16 vCPUs, summing to 68 min.", "r²SCAN single point, 8 runs (spin-polarised): from 85 s (16 atoms, 196 k-points, cell with vacuum) to 20 min (32 atoms, 112 k-points, cell with vacuum) on 16 vCPUs (AMD EPYC), summing to 55 min.", "r²SCAN single point, 3 runs (4 atoms, spin-polarised): from 2.1 min (3,920 k-points) to 4.3 min (4,620 k-points) on 4 vCPUs (AMD EPYC), summing to 8.7 min.", "Together these used 34 vCPU-hours.", "These runs were for 6 cuts of its faces together."]}}